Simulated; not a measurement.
{"formula": "CaV3O8", "space_group": "C2/m", "property": "core-level binding energy in X-ray photoemission", "of": {"line": "Ca 2p3/2"}, "method": {"name": "HSE06 without the valence electrons' spin–orbit coupling, with a core electron taken out of one atom in a supercell of 48 atoms, and the valence electrons relaxed (ΔSCF)", "program": "dft", "known_error": "In our tests without moments, this calculation in HSE06 missed 25 measured lines of B to Ti by 0.45 eV on average, mostly on the low side."}, "notes": ["The spins were started in the crystal's ferromagnetic order, but without its U.", "Counted from the valence band's top, an energy tells as much of that top as of the atom's charge, and a spectrum that is counted from the Fermi level would lie higher.", "The energies are the calculation's own, with no measured line to set their scale. In the supercell, the DFT code's search for a lower state of the electrons was off. Satellites, vibrations and surfaces are left out.", "The remaining notes are on the crystal's structure and ground state.", "r²SCAN+U can choose the wrong magnetic order, or give one to a crystal that really has none.", "A U can give moments to a compound with one d electron that really has none, as it does the metal SrVO₃, and VO₂, whose ions really pair."], "caution": "The crystal's structure or ground state is in some doubt; see the notes after the results.", "values": {"binding_energy_from_the_valence_band_top_eV": 343.61, "counted_from": "the valence band's top"}, "structure": {"cell": {"a": 8.387, "b": 5.614, "c": 6.78, "beta": 90.91}, "sites": [["Ca", "2a", 0, 0, 0], ["V", "2c", 0, 0, 0.5], ["V", "4i", 0.3629, 0, 0.726], ["O", "4i", 0.2172, 0, 0.5434], ["O", "4i", 0.2794, 0, 0.9427], ["O", "8j", 0.0237, 0.2402, 0.2903]], "relaxed_in": "r²SCAN+U (U = 1 eV on V)", "starting_structure": "a calculated one from the Open Quantum Materials Database"}, "ground_state": {"method": "r²SCAN+U", "program": "dft", "energy_above_hull_meV_per_atom": 16, "magnetic_order": "ferromagnetic", "kind_of_order_is_decided_in_this_method": false}, "notes_on_the_results": {"notes": ["The same calculation in plain r²SCAN gives 347.61 eV. Part of that difference is the core's own, and alike in all of the element's crystals.", "The hole leaves the supercell charged. The DFT code adds 0.49 eV for its periodic images, with the electrons' permittivity of 4.2 to 5.4 that it gives in PBEsol+U.", "The remaining notes are on the crystal's structure and ground state.", "Learned potentials relaxed some other structures of this formula and put them higher, and DFT didn't calculate them, so one may still be lower.", "The magnetic order is undecided, since the lowest states are too close to rank with confidence.", "The gap depends on the order: in r²SCAN+U and on the same k-points, another state, with opposed spins and no net moment, has a gap that is 0.19 eV wider."]}, "run_times": {"this_property": ["HSE06 single point (12 atoms, 48 k-points, spin-polarised): 72 s on 16 vCPUs (AMD EPYC).", "PBEsol+U DFPT permittivity and Born charges with their ground state (12 atoms, 245 k-points, 384-point k-mesh for the field's response in a reduced basis, spin-polarised): 2.8 min on 16 vCPUs (AMD EPYC).", "pydefect, image-charge correction: 2 s on 4 vCPUs (Intel Xeon).", "HSE06 ΔSCF core-level binding energy from a ground state and a core-hole run (48 atoms, 12 k-points, spin-polarised): 28 min on 16 vCPUs (AMD EPYC).", "r²SCAN+U single point (12 atoms, 48 k-points, spin-polarised): 6 s on 4 vCPUs (AMD EPYC).", "r²SCAN single point (12 atoms, 48 k-points, spin-polarised): 9 s on 4 vCPUs (AMD EPYC).", "r²SCAN ΔSCF core-level binding energy from a ground state and a core-hole run (48 atoms, 12 k-points, spin-polarised): 63 s on 16 vCPUs (AMD EPYC).", "Together these used 8.7 vCPU-hours."]}}